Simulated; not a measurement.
{"material": "amorphous Zr₁O₁.₄₅N₀.₃₆ on GaN", "family": "amorphous insulators on GaN and silicon carbide", "design": {"channel": "GaN", "host": "Zr", "guest": "Zr", "share": 0.4, "nitrogen": 0.2}, "what": "one periodic stack of partly crystallised Zr₁O₁.₄₅N₀.₃₆ and GaN(0001), with two interfaces", "formula": "Ga120Zr38H18N136O61", "method": "Quenched from the melt with the learned potential PET-MAD, and partly relaxed in r²SCAN with the channel's inner planes held. The barriers use this stack's line-up, HSE06 edges for the channel, and dielectric-dependent PBE0 edges for the vibrating glass. The channel is two mirrored halves, whose backs are capped with hydrogen and face each other across a gap.", "check_against_measurements": {"summary": "Barriers for holes were compared with 18 photoemission values from three groups, mostly of simple oxides on GaN. A change of insulator within one group's values was 0.63 eV off, against 1.03 eV for predicting no change, but among the metal oxides alone it was hardly better than predicting no change. Barriers for electrons failed the same check (1.6 eV off, no better than no change), and oxynitrides, the interface's own dipole and the other properties are unchecked.", "properties": {"barrier for holes": {"bar": "missed, with an error in a change of 0.63 eV, where 0.5 was allowed and predicting no change gives 1.03", "least_change_taken_as_resolved": "0.65 eV"}}, "failed": {"barrier for electrons": "an error in a change of 1.63 eV, against a bar of 0.50 and 1.60 for predicting no change"}}, "known_limit": "Against 12 measured cases on GaN and SiC, ten of this method's conduction edges were within about 0.8 eV, as often high as low. MgO's was about 3 eV too low, and that of an oxide of Al and Ti 1.5 eV too high. So a change in the barrier for electrons between insulators was no better than predicting none.", "caveats": ["By our own rule, a cell is partly crystallised if its cations' strongest Bragg peak is over half a perfect crystal's. Glassy ones have 0.15 to 0.4 of it, and some lie between.", "The hybrid's gaps of these glasses can miss those of real films by about 2 eV either way. Silica's is 9.9 eV against a measured 8.9 (Afanas'ev and Stesmans, 2000), and MgO's barriers on GaN are 2.3 eV for holes and 0.1 for electrons, against a measured 1.2 and 2.8 (Supardan and colleagues, 2019)."], "against_photoemission": "This very pair wasn't compared. In the check's ZrO₂ on GaN, the insulator's conduction edge over the channel's valence edge is 0.32 eV below one group's measured value, and the barrier for holes is 0.75 eV above one group's measured value. Nitrogen moves the valence edge, and this design may miss by another amount.", "quench_ps": 13.8, "partly_crystallised": true, "strongest_bragg_peak_of_the_cations": 0.536, "barriers_ev": {"electrons": 0.697, "holes": 0.288}, "r2scan_gap_at_one_k_point_ev": 2.343, "largest_force_left_ev_angstrom": 0.069, "structure_from_learned_potential": {"lattice_angstrom": [[9.567, 5.524, 0.0], [-9.567, 5.524, 0.0], [0.0, 0.0, 44.534]], "sites_fractional": [["Ga", 0.0024, 0.5036, 0.631], ["Ga", 0.1699, 0.8365, 0.6298], ["Ga", 0.0044, 0.0046, 0.6311], ["Ga", 0.1701, 0.3373, 0.6274], ["Ga", 0.333, 0.6696, 0.6297], ["Ga", 0.3349, 0.1692, 0.6277], ["Ga", 0.5028, 0.503, 0.6297], ["Ga", 0.6696, 0.8351, 0.6336], ["Ga", 0.5022, 0.0027, 0.6309], ["Ga", 0.6663, 0.3358, 0.6289], ["Ga", 0.8382, 0.6728, 0.63], ["Ga", 0.8365, 0.1745, 0.6314], ["N", 0.1665, 0.6694, 0.6151], ["N", 0.337, 0.0023, 0.6156], ["N", 0.1677, 0.1685, 0.6149], ["N", 0.3374, 0.5053, 0.6153], ["N", 0.5035, 0.8362, 0.6171], ["N", 0.5009, 0.3362, 0.6148], ["N", 0.6708, 0.672, 0.616], ["N", 0.8362, 0.0044, 0.6178], ["N", 0.6675, 0.1684, 0.6159], ["N", 0.8346, 0.5038, 0.6163], ["N", 0.0041, 0.8388, 0.6159], ["N", 0.0015, 0.3361, 0.6154], ["Ga", 0.1663, 0.6667, 0.5717], ["Ga", 0.334, 0.9997, 0.5716], ["Ga", 0.1661, 0.1662, 0.5712], ["Ga", 0.3344, 0.5012, 0.5715], ["Ga", 0.5011, 0.8338, 0.5725], ["Ga", 0.5005, 0.3342, 0.5712], ["Ga", 0.6675, 0.6681, 0.5722], ["Ga", 0.8334, 0.0003, 0.5729], ["Ga", 0.6668, 0.1664, 0.5719], ["Ga", 0.8339, 0.5008, 0.572], ["Ga", 0.0006, 0.8342, 0.5719], ["Ga", 0.9994, 0.3334, 0.5717], ["N", 0.0, 0.5, 0.5573], ["N", 0.1667, 0.8333, 0.5573], ["N", 0.0, 0.0, 0.5573], ["N", 0.1667, 0.3333, 0.5573], ["N", 0.3333, 0.6667, 0.5573], ["N", 0.3333, 0.1667, 0.5573], ["N", 0.5, 0.5, 0.5573], ["N", 0.6667, 0.8333, 0.5573], ["N", 0.5, 0.0, 0.5573], ["N", 0.6667, 0.3333, 0.5573], ["N", 0.8333, 0.6667, 0.5573], ["N", 0.8333, 0.1667, 0.5573], ["Ga", 0.0, 0.5, 0.5134], ["Ga", 0.1667, 0.8333, 0.5134], ["Ga", 0.0, 0.0, 0.5134], ["Ga", 0.1667, 0.3333, 0.5134], ["Ga", 0.3333, 0.6667, 0.5134], ["Ga", 0.3333, 0.1667, 0.5134], ["Ga", 0.5, 0.5, 0.5134], ["Ga", 0.6667, 0.8333, 0.5134], ["Ga", 0.5, 0.0, 0.5134], ["Ga", 0.6667, 0.3333, 0.5134], ["Ga", 0.8333, 0.6667, 0.5134], ["Ga", 0.8333, 0.1667, 0.5134], ["N", 0.1667, 0.6667, 0.499], ["N", 0.3333, 1.0, 0.499], ["N", 0.1667, 0.1667, 0.499], ["N", 0.3333, 0.5, 0.499], ["N", 0.5, 0.8333, 0.499], ["N", 0.5, 0.3333, 0.499], ["N", 0.6667, 0.6667, 0.499], ["N", 0.8333, 1.0, 0.499], ["N", 0.6667, 0.1667, 0.499], ["N", 0.8333, 0.5, 0.499], ["N", 0.0, 0.8333, 0.499], ["N", 1.0, 0.3333, 0.499], ["Ga", 0.1667, 0.6667, 0.4551], ["Ga", 0.3333, 1.0, 0.4551], ["Ga", 0.1667, 0.1667, 0.4551], ["Ga", 0.3333, 0.5, 0.4551], ["Ga", 0.5, 0.8333, 0.4551], ["Ga", 0.5, 0.3333, 0.4551], ["Ga", 0.6667, 0.6667, 0.4551], ["Ga", 0.8333, 1.0, 0.4551], ["Ga", 0.6667, 0.1667, 0.4551], ["Ga", 0.8333, 0.5, 0.4551], ["Ga", 0.0, 0.8333, 0.4551], ["Ga", 1.0, 0.3333, 0.4551], ["N", 0.0, 0.5, 0.4407], ["N", 0.1667, 0.8333, 0.4407], ["N", 0.0, 0.0, 0.4407], ["N", 0.1667, 0.3333, 0.4407], ["N", 0.3333, 0.6667, 0.4407], ["N", 0.3333, 0.1667, 0.4407], ["N", 0.5, 0.5, 0.4407], ["N", 0.6667, 0.8333, 0.4407], ["N", 0.5, 0.0, 0.4407], ["N", 0.6667, 0.3333, 0.4407], ["N", 0.8333, 0.6667, 0.4407], ["N", 0.8333, 0.1667, 0.4407], ["Ga", 0.0, 0.5, 0.3968], ["Ga", 0.1667, 0.8333, 0.3968], ["Ga", 0.0, 0.0, 0.3968], ["Ga", 0.1667, 0.3333, 0.3968], ["Ga", 0.3333, 0.6667, 0.3968], ["Ga", 0.3333, 0.1667, 0.3968], ["Ga", 0.5, 0.5, 0.3968], ["Ga", 0.6667, 0.8333, 0.3968], ["Ga", 0.5, 0.0, 0.3968], ["Ga", 0.6667, 0.3333, 0.3968], ["Ga", 0.8333, 0.6667, 0.3968], ["Ga", 0.8333, 0.1667, 0.3968], ["N", 0.1667, 0.6667, 0.3824], ["N", 0.3333, 1.0, 0.3824], ["N", 0.1667, 0.1667, 0.3824], ["N", 0.3333, 0.5, 0.3824], ["N", 0.5, 0.8333, 0.3824], ["N", 0.5, 0.3333, 0.3824], ["N", 0.6667, 0.6667, 0.3824], ["N", 0.8333, 1.0, 0.3824], ["N", 0.6667, 0.1667, 0.3824], ["N", 0.8333, 0.5, 0.3824], ["N", 0.0, 0.8333, 0.3824], ["N", 1.0, 0.3333, 0.3824], ["H", 0.3333, 1.0, 0.3595], ["H", 0.1667, 0.1667, 0.3595], ["H", 0.3333, 0.5, 0.3595], ["H", 0.5, 0.8333, 0.3595], ["H", 0.6667, 0.6667, 0.3595], ["H", 0.6667, 0.1667, 0.3595], ["H", 0.8333, 0.5, 0.3595], ["H", 0.0, 0.8333, 0.3595], ["H", 1.0, 0.3333, 0.3595], ["Ga", 0.0009, 0.4985, 0.0014], ["Ga", 0.1679, 0.8333, 0.0002], ["Ga", 0.9998, 0.9965, 0.0006], ["Ga", 0.1644, 0.3295, 0.0017], ["Ga", 0.333, 0.6676, 0.001], ["Ga", 0.3345, 0.1672, 0.9998], ["Ga", 0.4987, 0.5004, 0.0005], ["Ga", 0.6634, 0.8315, 0.9982], ["Ga", 0.4986, 0.9968, 0.9981], ["Ga", 0.6682, 0.3333, 0.0011], ["Ga", 0.8367, 0.6655, 0.9988], ["Ga", 0.8313, 0.1639, 0.9992], ["N", 0.1673, 0.6666, 0.0147], ["N", 0.3361, 0.0013, 0.0136], ["N", 0.1667, 0.1637, 0.0149], ["N", 0.3314, 0.4994, 0.0146], ["N", 0.5002, 0.8334, 0.0142], ["N", 0.5015, 0.3341, 0.0142], ["N", 0.6685, 0.6673, 0.0127], ["N", 0.8313, 0.9972, 0.0138], ["N", 0.6646, 0.1645, 0.0135], ["N", 0.8325, 0.499, 0.0148], ["N", 0.9996, 0.831, 0.0149], ["N", 0.9972, 0.3285, 0.0146], ["Ga", 0.1669, 0.667, 0.0585], ["Ga", 0.3342, 0.0004, 0.0578], ["Ga", 0.1668, 0.1659, 0.0585], ["Ga", 0.3332, 0.5001, 0.0585], ["Ga", 0.5007, 0.8339, 0.0581], ["Ga", 0.5002, 0.3334, 0.0583], ["Ga", 0.6677, 0.6675, 0.0575], ["Ga", 0.8329, 0.9995, 0.0578], ["Ga", 0.6664, 0.166, 0.0579], ["Ga", 0.8331, 0.5003, 0.0585], ["Ga", 0.9998, 0.8328, 0.0583], ["Ga", 0.9992, 0.3322, 0.0584], ["N", 0.0, 0.5, 0.0727], ["N", 0.1667, 0.8333, 0.0727], ["N", 0.0, 0.0, 0.0727], ["N", 0.1667, 0.3333, 0.0727], ["N", 0.3333, 0.6667, 0.0727], ["N", 0.3333, 0.1667, 0.0727], ["N", 0.5, 0.5, 0.0727], ["N", 0.6667, 0.8333, 0.0727], ["N", 0.5, 0.0, 0.0727], ["N", 0.6667, 0.3333, 0.0727], ["N", 0.8333, 0.6667, 0.0727], ["N", 0.8333, 0.1667, 0.0727], ["Ga", 0.0, 0.5, 0.1166], ["Ga", 0.1667, 0.8333, 0.1166], ["Ga", 0.0, 0.0, 0.1166], ["Ga", 0.1667, 0.3333, 0.1166], ["Ga", 0.3333, 0.6667, 0.1166], ["Ga", 0.3333, 0.1667, 0.1166], ["Ga", 0.5, 0.5, 0.1166], ["Ga", 0.6667, 0.8333, 0.1166], ["Ga", 0.5, 0.0, 0.1166], ["Ga", 0.6667, 0.3333, 0.1166], ["Ga", 0.8333, 0.6667, 0.1166], ["Ga", 0.8333, 0.1667, 0.1166], ["N", 0.1667, 0.6667, 0.131], ["N", 0.3333, 1.0, 0.131], ["N", 0.1667, 0.1667, 0.131], ["N", 0.3333, 0.5, 0.131], ["N", 0.5, 0.8333, 0.131], ["N", 0.5, 0.3333, 0.131], ["N", 0.6667, 0.6667, 0.131], ["N", 0.8333, 1.0, 0.131], ["N", 0.6667, 0.1667, 0.131], ["N", 0.8333, 0.5, 0.131], ["N", 0.0, 0.8333, 0.131], ["N", 1.0, 0.3333, 0.131], ["Ga", 0.1667, 0.6667, 0.175], ["Ga", 0.3333, 1.0, 0.175], ["Ga", 0.1667, 0.1667, 0.175], ["Ga", 0.3333, 0.5, 0.175], ["Ga", 0.5, 0.8333, 0.175], ["Ga", 0.5, 0.3333, 0.175], ["Ga", 0.6667, 0.6667, 0.175], ["Ga", 0.8333, 1.0, 0.175], ["Ga", 0.6667, 0.1667, 0.175], ["Ga", 0.8333, 0.5, 0.175], ["Ga", 0.0, 0.8333, 0.175], ["Ga", 1.0, 0.3333, 0.175], ["N", 0.0, 0.5, 0.1893], ["N", 0.1667, 0.8333, 0.1893], ["N", 0.0, 0.0, 0.1893], ["N", 0.1667, 0.3333, 0.1893], ["N", 0.3333, 0.6667, 0.1893], ["N", 0.3333, 0.1667, 0.1893], ["N", 0.5, 0.5, 0.1893], ["N", 0.6667, 0.8333, 0.1893], ["N", 0.5, 0.0, 0.1893], ["N", 0.6667, 0.3333, 0.1893], ["N", 0.8333, 0.6667, 0.1893], ["N", 0.8333, 0.1667, 0.1893], ["Ga", 0.0, 0.5, 0.2333], ["Ga", 0.1667, 0.8333, 0.2333], ["Ga", 0.0, 0.0, 0.2333], ["Ga", 0.1667, 0.3333, 0.2333], ["Ga", 0.3333, 0.6667, 0.2333], ["Ga", 0.3333, 0.1667, 0.2333], ["Ga", 0.5, 0.5, 0.2333], ["Ga", 0.6667, 0.8333, 0.2333], ["Ga", 0.5, 0.0, 0.2333], ["Ga", 0.6667, 0.3333, 0.2333], ["Ga", 0.8333, 0.6667, 0.2333], ["Ga", 0.8333, 0.1667, 0.2333], ["N", 0.1667, 0.6667, 0.2477], ["N", 0.3333, 1.0, 0.2477], ["N", 0.1667, 0.1667, 0.2477], ["N", 0.3333, 0.5, 0.2477], ["N", 0.5, 0.8333, 0.2477], ["N", 0.5, 0.3333, 0.2477], ["N", 0.6667, 0.6667, 0.2477], ["N", 0.8333, 1.0, 0.2477], ["N", 0.6667, 0.1667, 0.2477], ["N", 0.8333, 0.5, 0.2477], ["N", 0.0, 0.8333, 0.2477], ["N", 1.0, 0.3333, 0.2477], ["H", 0.3333, 1.0, 0.2706], ["H", 0.1667, 0.1667, 0.2706], ["H", 0.3333, 0.5, 0.2706], ["H", 0.5, 0.8333, 0.2706], ["H", 0.6667, 0.6667, 0.2706], ["H", 0.6667, 0.1667, 0.2706], ["H", 0.8333, 0.5, 0.2706], ["H", 0.0, 0.8333, 0.2706], ["H", 1.0, 0.3333, 0.2706], ["N", 0.055, 0.4592, 0.7904], ["O", 0.8955, 0.2165, 0.8473], ["Zr", 0.1581, 0.663, 0.88], ["O", 0.8634, 0.6596, 0.9573], ["O", 0.7737, 0.9359, 0.8488], ["Zr", 0.9562, 0.9839, 0.8704], ["O", 0.1651, 0.8412, 0.9596], ["Zr", 0.8917, 0.3789, 0.8218], ["O", 0.8535, 0.5368, 0.8369], ["N", 0.5552, 0.5913, 0.7385], ["O", 0.1766, 0.8455, 0.6718], ["O", 0.8512, 0.7871, 0.7322], ["O", 0.2453, 0.3623, 0.8404], ["O", 0.6521, 0.3201, 0.671], ["Zr", 0.318, 0.8213, 0.7009], ["O", 0.9887, 0.4842, 0.9611], ["O", 0.8196, 0.1848, 0.6733], ["O", 0.1239, 0.7714, 0.726], ["N", 0.6767, 0.8352, 0.677], ["O", 0.3885, 0.0503, 0.8431], ["Zr", 0.2536, 0.0156, 0.7604], ["O", 0.4593, 0.6375, 0.9064], ["Zr", 0.3001, 0.4983, 0.9335], ["O", 0.0578, 0.9551, 0.7896], ["N", 0.3376, 0.3332, 0.9053], ["O", 0.9903, 0.436, 0.7306], ["Zr", 0.8317, 0.9842, 0.9348], ["N", 0.3253, 0.1933, 0.7871], ["Zr", 0.6554, 0.1618, 0.9302], ["Zr", 0.6934, 0.0691, 0.8572], ["N", 0.1547, 0.501, 0.9064], ["Zr", 0.5089, 0.3603, 0.9322], ["O", 0.4955, 0.1802, 0.9074], ["O", 0.148, 0.0896, 0.8502], ["O", 0.5258, 0.5107, 0.6705], ["Zr", 0.1919, 0.1929, 0.6975], ["O", 0.164, 0.0101, 0.9052], ["Zr", 0.6656, 0.6551, 0.6954], ["O", 0.3981, 0.6367, 0.8464], ["O", 0.6533, 0.838, 0.9559], ["O", 0.4557, 0.3144, 0.8498], ["Zr", 0.8028, 0.6198, 0.8713], ["Zr", 0.4737, 0.8178, 0.9264], ["O", 0.5233, 0.8929, 0.7283], ["O", 0.5058, 0.9872, 0.9558], ["O", 0.6495, 0.8803, 0.7807], ["Zr", 0.4644, 0.7134, 0.7542], ["O", 0.7611, 0.5094, 0.7203], ["Zr", 0.1652, 0.1641, 0.9335], ["Zr", 0.8659, 0.944, 0.7671], ["O", 0.337, 0.1735, 0.6697], ["N", 0.9886, 0.1372, 0.9039], ["Zr", 0.5997, 0.7515, 0.8227], ["Zr", 0.0232, 0.8247, 0.9325], ["Zr", 0.3557, 0.8769, 0.8146], ["Zr", 0.8282, 0.387, 0.6995], ["O", 0.3472, 0.6727, 0.9588], ["Zr", 0.4162, 0.394, 0.7626], ["O", 0.649, 0.997, 0.903], ["Zr", 0.2461, 0.5167, 0.8129], ["Zr", 0.7466, 0.594, 0.7598], ["Zr", 0.1552, 0.4809, 0.6961], ["O", 0.3319, 0.8156, 0.8987], ["Zr", 0.339, 0.1378, 0.876], ["N", 0.325, 0.7047, 0.7882], ["O", 0.8574, 0.8441, 0.905], ["O", 0.3054, 0.6668, 0.671], ["O", 0.4975, 0.0035, 0.6744], ["O", 0.6274, 0.6208, 0.8533], ["O", 0.3855, 0.2684, 0.7247], ["N", 0.4662, 0.0479, 0.7845], ["O", 0.188, 0.8327, 0.7834], ["O", 0.8037, 0.1383, 0.9574], ["Zr", 0.0012, 0.7681, 0.8103], ["N", 0.8216, 0.0678, 0.7372], ["O", 0.8558, 0.7025, 0.6725], ["O", 0.04, 0.0172, 0.6734], ["O", 0.1386, 0.309, 0.7245], ["O", 0.7962, 0.2484, 0.7819], ["O", 0.3405, 0.1925, 0.9583], ["O", 0.5415, 0.9073, 0.8338], ["O", 0.9349, 0.8052, 0.8503], ["O", 0.4824, 0.4899, 0.9591], ["O", 0.1858, 0.3408, 0.6691], ["O", 0.6817, 0.4922, 0.9062], ["Zr", 0.509, 0.224, 0.8117], ["O", 0.2278, 0.3675, 0.7803], ["Zr", 0.8687, 0.4906, 0.9312], ["Zr", 0.1286, 0.6342, 0.7605], ["N", 0.8215, 0.3084, 0.9044], ["O", 0.5952, 0.4073, 0.7817], ["O", 0.1656, 0.7644, 0.8385], ["O", 0.3607, 0.01, 0.723], ["O", 0.6735, 0.2253, 0.8352], ["Zr", 0.4877, 0.1826, 0.698], ["Zr", 0.0002, 0.3229, 0.8872], ["Zr", 0.421, 0.4789, 0.8669], ["O", 0.6575, 0.1914, 0.7228], ["O", 0.472, 0.5809, 0.7947], ["O", 0.0736, 0.4811, 0.85], ["O", 0.7867, 0.748, 0.7946], ["N", 0.2761, 0.6413, 0.7287], ["N", 0.9979, 0.4881, 0.673], ["Zr", 0.1569, 0.1818, 0.8097], ["O", 0.9319, 0.621, 0.7768], ["N", 0.9713, 0.1292, 0.7905], ["Zr", 0.6501, 0.077, 0.7614], ["O", 0.1701, 0.3232, 0.9597], ["Zr", 0.0189, 0.8436, 0.6998], ["Zr", 0.9987, 0.2806, 0.7602], ["Zr", 0.6971, 0.0099, 0.6971], ["N", 0.9977, 0.9935, 0.9576], ["N", 0.9849, 0.6592, 0.9006], ["O", 0.1158, 0.0264, 0.7288], ["O", 0.6689, 0.3305, 0.9571]]}, "structure_after_r2scan": {"lattice_angstrom": [[9.567, 5.524, 0.0], [-9.567, 5.524, 0.0], [0.0, 0.0, 44.534]], "sites_fractional": [["Ga", 0.0015, 0.5027, 0.6312], ["Ga", 0.169, 0.836, 0.6299], ["Ga", 0.004, 0.0044, 0.6312], ["Ga", 0.1697, 0.3372, 0.6275], ["Ga", 0.3323, 0.6695, 0.6299], ["Ga", 0.3344, 0.1689, 0.628], ["Ga", 0.5025, 0.503, 0.6296], ["Ga", 0.669, 0.835, 0.6336], ["Ga", 0.5015, 0.0027, 0.6311], ["Ga", 0.6659, 0.3354, 0.6293], ["Ga", 0.8374, 0.6726, 0.6303], ["Ga", 0.8357, 0.1733, 0.6311], ["N", 0.1658, 0.669, 0.6152], ["N", 0.3362, 0.0022, 0.6156], ["N", 0.1678, 0.1686, 0.615], ["N", 0.3371, 0.5055, 0.6153], ["N", 0.5027, 0.8363, 0.6171], ["N", 0.5007, 0.3359, 0.615], ["N", 0.6706, 0.6719, 0.6159], ["N", 0.836, 0.004, 0.6176], ["N", 0.6669, 0.1683, 0.6158], ["N", 0.8338, 0.5035, 0.6164], ["N", 0.0034, 0.8384, 0.6159], ["N", 0.0012, 0.3357, 0.6153], ["Ga", 0.1662, 0.6667, 0.5718], ["Ga", 0.334, 0.9998, 0.5718], ["Ga", 0.1662, 0.1663, 0.5714], ["Ga", 0.3344, 0.5013, 0.5716], ["Ga", 0.501, 0.8339, 0.5727], ["Ga", 0.5005, 0.3341, 0.5714], ["Ga", 0.6676, 0.6681, 0.5723], ["Ga", 0.8334, 0.0003, 0.573], ["Ga", 0.6665, 0.1664, 0.572], ["Ga", 0.8337, 0.5008, 0.5722], ["Ga", 0.0005, 0.8341, 0.572], ["Ga", 0.9994, 0.3334, 0.5718], ["N", 0.0, 0.5, 0.5573], ["N", 0.1667, 0.8333, 0.5573], ["N", 0.0, 0.0, 0.5573], ["N", 0.1667, 0.3333, 0.5573], ["N", 0.3333, 0.6667, 0.5573], ["N", 0.3333, 0.1667, 0.5573], ["N", 0.5, 0.5, 0.5573], ["N", 0.6667, 0.8333, 0.5573], ["N", 0.5, 0.0, 0.5573], ["N", 0.6667, 0.3333, 0.5573], ["N", 0.8333, 0.6667, 0.5573], ["N", 0.8333, 0.1667, 0.5573], ["Ga", 0.0, 0.5, 0.5134], ["Ga", 0.1667, 0.8333, 0.5134], ["Ga", 0.0, 0.0, 0.5134], ["Ga", 0.1667, 0.3333, 0.5134], ["Ga", 0.3333, 0.6667, 0.5134], ["Ga", 0.3333, 0.1667, 0.5134], ["Ga", 0.5, 0.5, 0.5134], ["Ga", 0.6667, 0.8333, 0.5134], ["Ga", 0.5, 0.0, 0.5134], ["Ga", 0.6667, 0.3333, 0.5134], ["Ga", 0.8333, 0.6667, 0.5134], ["Ga", 0.8333, 0.1667, 0.5134], ["N", 0.1667, 0.6667, 0.499], ["N", 0.3333, 1.0, 0.499], ["N", 0.1667, 0.1667, 0.499], ["N", 0.3333, 0.5, 0.499], ["N", 0.5, 0.8333, 0.499], ["N", 0.5, 0.3333, 0.499], ["N", 0.6667, 0.6667, 0.499], ["N", 0.8333, 1.0, 0.499], ["N", 0.6667, 0.1667, 0.499], ["N", 0.8333, 0.5, 0.499], ["N", 0.0, 0.8333, 0.499], ["N", 1.0, 0.3333, 0.499], ["Ga", 0.1667, 0.6667, 0.4551], ["Ga", 0.3333, 1.0, 0.4551], ["Ga", 0.1667, 0.1667, 0.4551], ["Ga", 0.3333, 0.5, 0.4551], ["Ga", 0.5, 0.8333, 0.4551], ["Ga", 0.5, 0.3333, 0.4551], ["Ga", 0.6667, 0.6667, 0.4551], ["Ga", 0.8333, 1.0, 0.4551], ["Ga", 0.6667, 0.1667, 0.4551], ["Ga", 0.8333, 0.5, 0.4551], ["Ga", 0.0, 0.8333, 0.4551], ["Ga", 1.0, 0.3333, 0.4551], ["N", 0.0, 0.5, 0.4407], ["N", 0.1667, 0.8333, 0.4407], ["N", 0.0, 0.0, 0.4407], ["N", 0.1667, 0.3333, 0.4407], ["N", 0.3333, 0.6667, 0.4407], ["N", 0.3333, 0.1667, 0.4407], ["N", 0.5, 0.5, 0.4407], ["N", 0.6667, 0.8333, 0.4407], ["N", 0.5, 0.0, 0.4407], ["N", 0.6667, 0.3333, 0.4407], ["N", 0.8333, 0.6667, 0.4407], ["N", 0.8333, 0.1667, 0.4407], ["Ga", 0.0, 0.5, 0.3968], ["Ga", 0.1667, 0.8333, 0.3968], ["Ga", 0.0, 0.0, 0.3968], ["Ga", 0.1667, 0.3333, 0.3968], ["Ga", 0.3333, 0.6667, 0.3968], ["Ga", 0.3333, 0.1667, 0.3968], ["Ga", 0.5, 0.5, 0.3968], ["Ga", 0.6667, 0.8333, 0.3968], ["Ga", 0.5, 0.0, 0.3968], ["Ga", 0.6667, 0.3333, 0.3968], ["Ga", 0.8333, 0.6667, 0.3968], ["Ga", 0.8333, 0.1667, 0.3968], ["N", 0.1667, 0.6667, 0.3824], ["N", 0.3333, 1.0, 0.3824], ["N", 0.1667, 0.1667, 0.3824], ["N", 0.3333, 0.5, 0.3824], ["N", 0.5, 0.8333, 0.3824], ["N", 0.5, 0.3333, 0.3824], ["N", 0.6667, 0.6667, 0.3824], ["N", 0.8333, 1.0, 0.3824], ["N", 0.6667, 0.1667, 0.3824], ["N", 0.8333, 0.5, 0.3824], ["N", 0.0, 0.8333, 0.3824], ["N", 1.0, 0.3333, 0.3824], ["H", 0.3333, 1.0, 0.3595], ["H", 0.1667, 0.1667, 0.3595], ["H", 0.3333, 0.5, 0.3595], ["H", 0.5, 0.8333, 0.3595], ["H", 0.6667, 0.6667, 0.3595], ["H", 0.6667, 0.1667, 0.3595], ["H", 0.8333, 0.5, 0.3595], ["H", 0.0, 0.8333, 0.3595], ["H", 1.0, 0.3333, 0.3595], ["Ga", 0.9996, 0.4967, 0.0011], ["Ga", 0.1667, 0.8316, 1.0], ["Ga", 0.9985, 0.9948, 0.0003], ["Ga", 0.1634, 0.328, 0.0015], ["Ga", 0.3319, 0.6659, 0.0009], ["Ga", 0.3334, 0.1655, 0.9997], ["Ga", 0.4978, 0.4986, 0.0004], ["Ga", 0.662, 0.8292, 0.9982], ["Ga", 0.4974, 0.9948, 0.998], ["Ga", 0.6669, 0.3315, 0.0009], ["Ga", 0.8359, 0.6638, 0.9987], ["Ga", 0.83, 0.162, 0.999], ["N", 0.1661, 0.6649, 0.0146], ["N", 0.335, 0.9996, 0.0136], ["N", 0.1659, 0.1625, 0.0148], ["N", 0.3306, 0.4979, 0.0146], ["N", 0.4991, 0.8316, 0.0142], ["N", 0.5005, 0.3325, 0.0143], ["N", 0.6677, 0.6655, 0.0128], ["N", 0.83, 0.9955, 0.0137], ["N", 0.6636, 0.1628, 0.0135], ["N", 0.8316, 0.4972, 0.0147], ["N", 0.9989, 0.8295, 0.0148], ["N", 0.9963, 0.3269, 0.0145], ["Ga", 0.1667, 0.6668, 0.0583], ["Ga", 0.334, 0.0001, 0.0577], ["Ga", 0.1666, 0.1658, 0.0584], ["Ga", 0.333, 0.4999, 0.0584], ["Ga", 0.5005, 0.8338, 0.058], ["Ga", 0.5001, 0.3332, 0.0582], ["Ga", 0.6676, 0.6672, 0.0574], ["Ga", 0.8328, 0.9993, 0.0577], ["Ga", 0.6661, 0.1658, 0.0578], ["Ga", 0.833, 0.5002, 0.0583], ["Ga", 0.9997, 0.8327, 0.0582], ["Ga", 0.9991, 0.3321, 0.0583], ["N", 0.0, 0.5, 0.0727], ["N", 0.1667, 0.8333, 0.0727], ["N", 0.0, 0.0, 0.0727], ["N", 0.1667, 0.3333, 0.0727], ["N", 0.3333, 0.6667, 0.0727], ["N", 0.3333, 0.1667, 0.0727], ["N", 0.5, 0.5, 0.0727], ["N", 0.6667, 0.8333, 0.0727], ["N", 0.5, 0.0, 0.0727], ["N", 0.6667, 0.3333, 0.0727], ["N", 0.8333, 0.6667, 0.0727], ["N", 0.8333, 0.1667, 0.0727], ["Ga", 0.0, 0.5, 0.1166], ["Ga", 0.1667, 0.8333, 0.1166], ["Ga", 0.0, 0.0, 0.1166], ["Ga", 0.1667, 0.3333, 0.1166], ["Ga", 0.3333, 0.6667, 0.1166], ["Ga", 0.3333, 0.1667, 0.1166], ["Ga", 0.5, 0.5, 0.1166], ["Ga", 0.6667, 0.8333, 0.1166], ["Ga", 0.5, 0.0, 0.1166], ["Ga", 0.6667, 0.3333, 0.1166], ["Ga", 0.8333, 0.6667, 0.1166], ["Ga", 0.8333, 0.1667, 0.1166], ["N", 0.1667, 0.6667, 0.131], ["N", 0.3333, 1.0, 0.131], ["N", 0.1667, 0.1667, 0.131], ["N", 0.3333, 0.5, 0.131], ["N", 0.5, 0.8333, 0.131], ["N", 0.5, 0.3333, 0.131], ["N", 0.6667, 0.6667, 0.131], ["N", 0.8333, 1.0, 0.131], ["N", 0.6667, 0.1667, 0.131], ["N", 0.8333, 0.5, 0.131], ["N", 0.0, 0.8333, 0.131], ["N", 1.0, 0.3333, 0.131], ["Ga", 0.1667, 0.6667, 0.175], ["Ga", 0.3333, 1.0, 0.175], ["Ga", 0.1667, 0.1667, 0.175], ["Ga", 0.3333, 0.5, 0.175], ["Ga", 0.5, 0.8333, 0.175], ["Ga", 0.5, 0.3333, 0.175], ["Ga", 0.6667, 0.6667, 0.175], ["Ga", 0.8333, 1.0, 0.175], ["Ga", 0.6667, 0.1667, 0.175], ["Ga", 0.8333, 0.5, 0.175], ["Ga", 0.0, 0.8333, 0.175], ["Ga", 1.0, 0.3333, 0.175], ["N", 0.0, 0.5, 0.1893], ["N", 0.1667, 0.8333, 0.1893], ["N", 0.0, 0.0, 0.1893], ["N", 0.1667, 0.3333, 0.1893], ["N", 0.3333, 0.6667, 0.1893], ["N", 0.3333, 0.1667, 0.1893], ["N", 0.5, 0.5, 0.1893], ["N", 0.6667, 0.8333, 0.1893], ["N", 0.5, 0.0, 0.1893], ["N", 0.6667, 0.3333, 0.1893], ["N", 0.8333, 0.6667, 0.1893], ["N", 0.8333, 0.1667, 0.1893], ["Ga", 0.0, 0.5, 0.2333], ["Ga", 0.1667, 0.8333, 0.2333], ["Ga", 0.0, 0.0, 0.2333], ["Ga", 0.1667, 0.3333, 0.2333], ["Ga", 0.3333, 0.6667, 0.2333], ["Ga", 0.3333, 0.1667, 0.2333], ["Ga", 0.5, 0.5, 0.2333], ["Ga", 0.6667, 0.8333, 0.2333], ["Ga", 0.5, 0.0, 0.2333], ["Ga", 0.6667, 0.3333, 0.2333], ["Ga", 0.8333, 0.6667, 0.2333], ["Ga", 0.8333, 0.1667, 0.2333], ["N", 0.1667, 0.6667, 0.2477], ["N", 0.3333, 1.0, 0.2477], ["N", 0.1667, 0.1667, 0.2477], ["N", 0.3333, 0.5, 0.2477], ["N", 0.5, 0.8333, 0.2477], ["N", 0.5, 0.3333, 0.2477], ["N", 0.6667, 0.6667, 0.2477], ["N", 0.8333, 1.0, 0.2477], ["N", 0.6667, 0.1667, 0.2477], ["N", 0.8333, 0.5, 0.2477], ["N", 0.0, 0.8333, 0.2477], ["N", 1.0, 0.3333, 0.2477], ["H", 0.3333, 1.0, 0.2706], ["H", 0.1667, 0.1667, 0.2706], ["H", 0.3333, 0.5, 0.2706], ["H", 0.5, 0.8333, 0.2706], ["H", 0.6667, 0.6667, 0.2706], ["H", 0.6667, 0.1667, 0.2706], ["H", 0.8333, 0.5, 0.2706], ["H", 0.0, 0.8333, 0.2706], ["H", 1.0, 0.3333, 0.2706], ["N", 0.0541, 0.4617, 0.7904], ["O", 0.8938, 0.2156, 0.8474], ["Zr", 0.1543, 0.6586, 0.8797], ["O", 0.8611, 0.657, 0.9574], ["O", 0.7722, 0.9345, 0.849], ["Zr", 0.9549, 0.9804, 0.8706], ["O", 0.1634, 0.8365, 0.9594], ["Zr", 0.8895, 0.3783, 0.8219], ["O", 0.8463, 0.5317, 0.8371], ["N", 0.5544, 0.5919, 0.7387], ["O", 0.1744, 0.8446, 0.6716], ["O", 0.8501, 0.7875, 0.7322], ["O", 0.2442, 0.3635, 0.8407], ["O", 0.6524, 0.3208, 0.6712], ["Zr", 0.3163, 0.822, 0.7011], ["O", 0.9874, 0.4812, 0.9609], ["O", 0.8167, 0.1805, 0.6727], ["O", 0.123, 0.7711, 0.7258], ["N", 0.675, 0.8349, 0.6767], ["O", 0.3862, 0.0507, 0.8431], ["Zr", 0.2556, 0.0201, 0.7606], ["O", 0.4572, 0.6328, 0.9066], ["Zr", 0.2974, 0.4942, 0.9337], ["O", 0.059, 0.9587, 0.7894], ["N", 0.3344, 0.329, 0.9056], ["O", 0.9902, 0.4368, 0.7305], ["Zr", 0.8282, 0.9789, 0.9349], ["N", 0.3251, 0.1963, 0.7877], ["Zr", 0.6517, 0.1574, 0.9302], ["Zr", 0.6911, 0.0669, 0.8571], ["N", 0.1553, 0.4966, 0.9057], ["Zr", 0.5079, 0.3576, 0.9322], ["O", 0.4934, 0.1781, 0.9074], ["O", 0.1453, 0.089, 0.8504], ["O", 0.5256, 0.5124, 0.6703], ["Zr", 0.1907, 0.193, 0.6976], ["O", 0.1597, 0.0063, 0.9051], ["Zr", 0.6634, 0.6555, 0.6956], ["O", 0.3977, 0.6384, 0.8465], ["O", 0.6506, 0.8329, 0.956], ["O", 0.4549, 0.3155, 0.8504], ["Zr", 0.7982, 0.617, 0.8712], ["Zr", 0.47, 0.8137, 0.9265], ["O", 0.5228, 0.8942, 0.7282], ["O", 0.5022, 0.9828, 0.9559], ["O", 0.6492, 0.8825, 0.7805], ["Zr", 0.464, 0.7153, 0.7543], ["O", 0.7601, 0.5108, 0.7207], ["Zr", 0.1629, 0.1602, 0.9337], ["Zr", 0.8649, 0.9447, 0.7673], ["O", 0.3368, 0.1741, 0.6698], ["N", 0.9855, 0.1329, 0.9042], ["Zr", 0.5984, 0.7522, 0.8228], ["Zr", 0.0215, 0.8213, 0.9325], ["Zr", 0.3545, 0.8796, 0.8146], ["Zr", 0.8269, 0.3884, 0.7002], ["O", 0.3439, 0.6682, 0.9589], ["Zr", 0.4145, 0.396, 0.763], ["O", 0.6438, 0.9926, 0.9031], ["Zr", 0.2444, 0.5177, 0.8132], ["Zr", 0.7461, 0.5955, 0.7602], ["Zr", 0.1545, 0.4812, 0.6962], ["O", 0.33, 0.8097, 0.8983], ["Zr", 0.3365, 0.138, 0.8761], ["N", 0.3238, 0.7059, 0.788], ["O", 0.8538, 0.84, 0.9052], ["O", 0.3035, 0.6663, 0.6709], ["O", 0.4953, 0.0037, 0.6742], ["O", 0.6249, 0.6201, 0.8532], ["O", 0.3833, 0.2673, 0.7252], ["N", 0.4654, 0.0515, 0.7843], ["O", 0.1888, 0.8361, 0.7836], ["O", 0.8, 0.1331, 0.9576], ["Zr", 0.0019, 0.7717, 0.8102], ["N", 0.8221, 0.0691, 0.7371], ["O", 0.8537, 0.7022, 0.6724], ["O", 0.039, 0.0171, 0.6732], ["O", 0.1392, 0.3105, 0.7245], ["O", 0.7965, 0.2505, 0.7818], ["O", 0.3382, 0.1883, 0.9583], ["O", 0.541, 0.9079, 0.8332], ["O", 0.9343, 0.8026, 0.8506], ["O", 0.4803, 0.4864, 0.9591], ["O", 0.1846, 0.341, 0.669], ["O", 0.6804, 0.4885, 0.9064], ["Zr", 0.5084, 0.2276, 0.812], ["O", 0.2249, 0.3678, 0.7805], ["Zr", 0.8654, 0.4871, 0.931], ["Zr", 0.1298, 0.6373, 0.7608], ["N", 0.8184, 0.3046, 0.9047], ["O", 0.5941, 0.4085, 0.7818], ["O", 0.1634, 0.7629, 0.8384], ["O", 0.3597, 0.0101, 0.7229], ["O", 0.6716, 0.222, 0.8349], ["Zr", 0.4868, 0.1833, 0.6985], ["Zr", 0.9971, 0.3185, 0.8874], ["Zr", 0.4188, 0.4806, 0.8673], ["O", 0.6571, 0.1918, 0.7228], ["O", 0.47, 0.5822, 0.7944], ["O", 0.071, 0.4799, 0.8499], ["O", 0.7867, 0.7505, 0.7948], ["N", 0.2762, 0.6432, 0.7287], ["N", 0.996, 0.4868, 0.673], ["Zr", 0.1556, 0.1833, 0.8101], ["O", 0.9317, 0.624, 0.7771], ["N", 0.9703, 0.1308, 0.7904], ["Zr", 0.6494, 0.0785, 0.7618], ["O", 0.1669, 0.3196, 0.9597], ["Zr", 0.0176, 0.8433, 0.7], ["Zr", 0.0003, 0.2837, 0.7605], ["Zr", 0.6981, 0.0098, 0.6974], ["N", 0.9951, 0.9893, 0.9574], ["N", 0.9817, 0.6554, 0.9007], ["O", 0.1162, 0.0261, 0.7283], ["O", 0.666, 0.327, 0.9572]]}, "definitions": "The barrier for holes is the channel's valence edge less the insulator's, and that for electrons is the insulator's conduction edge less the channel's. By our own rule, the glass's valence edge passes over one filled level for every 20 anions, which in oxides usually puts it 0.2 to 0.7 eV under the highest, and with nitrogen can put it further. Its conduction edge passes over up to as many empty levels that are spread over fewer than ten atoms.", "run_times": ["r²SCAN and HSE06 on the channel's crystal (4 atoms): 11 s on 16 vCPUs (Intel Xeon).", "melt, quench and vibrations of the glass with PET-MAD, 6 runs (101 atoms): 2,112 to 2,162 s each on 4 vCPUs (AMD EPYC).", "r²SCAN relaxation of the glass in the DFT code, 6 runs (101 atoms): 88 to 740 s each on 16 vCPUs (AMD EPYC).", "levels of the glass in the DFT code, once with HSE06 and twice with dielectric-dependent PBE0, 6 runs (101 atoms): 194 to 850 s each on 16 vCPUs (AMD EPYC, Intel Xeon).", "melt and quench of the insulator on the channel with PET-MAD, 10 runs (283 atoms): 1,457 to 4,417 s each on 16 vCPUs (AMD EPYC).", "r²SCAN relaxation of the stack in the DFT code, 10 runs (373 atoms): 389 to 956 s each on 16 vCPUs (AMD EPYC, Intel Xeon)."]}